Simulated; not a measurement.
{"formula": "Hf2ZrN4", "space_group": "Cmcm", "property": "infrared spectrum", "method": {"name": "r²SCAN, from the harmonic vibrations at Γ and the Born charges", "program": "dft", "known_error": "In our tests of r²SCAN on 200 measured infrared and Raman lines of 41 crystals, half of the frequencies were within 1.6% and nine in ten within 7%, soft ones worst, but no intensity was compared with a measurement."}, "notes": ["By symmetry, the optical modes are 6Ag + 4B1g + 2B2g + 6B3g, seen in Raman spectra alone; 7B1u + 7B2u + 4B3u, seen in infrared spectra alone; and 3Au, seen in neither.", "Only a few kinds of bond are examined in naming a mode's motion, so it may also stretch others.", "The lines are at their harmonic, transverse frequencies. Stability away from Γ wasn't calculated. Intensities are areas, averaged over directions and for a mole of the formula as it's written. A relative one has the largest as 100, and is null where symmetry forbids the line. Brackets give the direction of the field that is absorbed. Only the main shares of the kinetic energy are given.", "The values leave out spin–orbit coupling."], "caution": "Some of these results are doubtful; see the notes after them.", "values": {"infrared_active_lines": 18, "strongest_line_cm-1": null}, "structure": {"cell": {"a": 3.105, "b": 10.362, "c": 10.425}, "sites": [["Hf", "8f", 0, 0.3684, 0.0726], ["Zr", "4c", 0, 0.1151, 0.25], ["N", "4a", 0, 0, 0], ["N", "4c", 0, 0.4726, 0.25], ["N", "8f", 0, 0.27, 0.6205]], "relaxed_in": "r²SCAN", "starting_structure": "a calculated one from the Open Quantum Materials Database"}, "ground_state": {"method": "r²SCAN", "program": "dft", "energy_above_hull_meV_per_atom": 0, "magnetic_order": "none"}, "notes_on_the_results": {"notes": ["In r²SCAN the gap is only 0.25 eV, under the 0.3 eV that we ask of an infrared spectrum. So the spectrum's numbers are only as calculated, and none but the number of lines counts as a value.", "The Born charges, as means over directions and each element's atoms, are 5.71 for Hf, 5.33 for Zr and −4.19 for N. A line's dipole needn't follow from the mean Born charges, since their principal values run from 4.32 to 6.39 for Zr and from −5.32 to −2.78 for N.", "The remaining notes are on the crystal's structure and ground state.", "In r²SCAN, a gap as narrow as this crystal's is often half the real one, or less."]}, "run_times": {"this_property": ["r²SCAN DFPT Γ-point phonons, permittivity and Born charges with their ground state (14 atoms, 240 k-points, further k-points of its own for the field's response): 2.3 min on 16 vCPUs (AMD EPYC)."]}}